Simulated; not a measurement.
{"formula": "Y2AuAl", "space_group": "P4/mmm", "property": "relaxed structure and formation energy", "method": {"name": "r²SCAN", "program": "our DFT code", "known_error": "On alloys and other crystals with few anions or none in our tests, it missed measured formation enthalpies by 0.05 eV per atom and volumes by 1.5% on average. Its competing phases and elements may have used any of our builds. Put on one zero, their energies agreed within 0.13 meV per atom in nine of ten, but about one magnetic run in fifty ended in another state."}, "notes": ["A learned potential took the relaxation's first steps, and DFT finished it. No distortion of lower symmetry was looked for, except any that an order of spins or orbitals brings, so the crystal may be unstable against one.", "The values with spin–orbit coupling rest on a further run, with no atom moved. All the others leave it out. In our tests on six compounds, our DFT code and VASP differed by 0.01 eV per atom on average in the coupling's effect on the formation energy.", "The hull is built from a list of measured and predicted phases of these elements, in the same method. Most of those were relaxed by a learned potential and then loosely by DFT, which in a few left the potential's cell as it was.", "In our tests the cohesive energies of 22 transition metals missed by 0.4 eV per atom on average, and a compound carries its elements' errors in proportion.", "The states at the Fermi level are averaged over about 0.1 eV.", "The formation energy is relative to hcp Y (ferromagnetic in r²SCAN, unlike the real metal; the moments lower that metal by about 40 meV per Y atom), fcc Au and fcc Al."], "values": {"formation_energy_eV_per_atom": -0.67, "energy_above_hull_meV_per_atom": 53, "cohesive_energy_eV_per_atom": 4.48, "band_gap_eV": 0.0, "states_at_fermi_level_per_eV_per_atom": 0.47, "unenhanced_sommerfeld_coefficient_mJ_per_K2_per_mol_of_atoms": 1.1, "density_g_per_cm3": 7.11, "volume_Å3_per_atom": 23.46, "magnetic_order": "none", "formation_energy_with_spin_orbit_eV_per_atom": -0.681, "band_gap_with_spin_orbit_eV": 0.0, "states_at_fermi_level_with_spin_orbit_per_eV_per_atom": 0.47, "dimensions_of_bonding": 3, "is_polar": false, "nearest_neighbours_Å": {"Y–Au": 3.09, "Y–Al": 3.16}, "neighbours": {"Y": "4 Au at 3.09 Å, 4 Al at 3.16 Å and 5 Y (4 at 3.55 and 1 at 3.61 Å)", "Au": "8 Y at 3.09 Å and 4 Au at 3.55 Å", "Al": "8 Y at 3.16 Å"}, "shortest_distances_of_other_pairs_Å": {"Al–Al": 3.55, "Au–Al": 3.72}, "lowest_mixture_of_other_formulas": [{"formula": "YAl2", "space_group": "Fd-3m", "share_of_atoms": 0.375, "formation_energy_eV_per_atom": -0.581, "structure_is_from": "the Materials Project"}, {"formula": "Y2Au", "space_group": "Pnma", "share_of_atoms": 0.375, "formation_energy_eV_per_atom": -0.709, "structure_is_from": "the Materials Project"}, {"formula": "YAu", "space_group": "Cmcm", "share_of_atoms": 0.25, "formation_energy_eV_per_atom": -0.957, "structure_is_from": "the Materials Project"}], "energy_above_that_mixture_meV_per_atom": 53}, "structure": {"cell": {"a": 3.549, "c": 7.45}, "sites": [["Y", "2g", 0, 0, 0.2426], ["Au", "1c", 0.5, 0.5, 0], ["Al", "1d", 0.5, 0.5, 0.5]], "relaxed_in": "r²SCAN", "before_relaxation": {"source": "a calculated one from the Alexandria database", "space_group": "P4/mmm", "cell": {"a": 3.566, "c": 7.468}, "sites": [["Y", "2g", 0, 0, 0.2436], ["Au", "1c", 0.5, 0.5, 0], ["Al", "1d", 0.5, 0.5, 0.5]]}}, "notes_on_the_results": {"notes": ["Another structure of this formula, one from Alexandria in space group Amm2, lies 23 meV per atom below the crystal. That structure has a formation energy of −0.692 eV per atom and 24.3 Å³ per atom, and is listed with 4 atoms in its primitive cell. On its own mesh of k-points, that structure's gap is zero in r²SCAN.", "No lower state came from starting with parallel spins."]}, "run_times": {"relaxation_and_ground_state": ["The learned potential PET-MAD, first guess at the structure, which DFT may not use (4 atoms): 11 s on 4 vCPUs (AMD EPYC).", "Our DFT code, r²SCAN single point, 4 runs (4 atoms): from 7 s (384 k-points, light settings) to 13 s (384 k-points, spin-polarised, light settings) on 4 vCPUs (Intel Xeon), summing to 43 s.", "Our DFT code, r²SCAN relaxation (4 atoms, 384 k-points, 6 steps): 15 s on 4 vCPUs (Intel Xeon).", "Our DFT code, r²SCAN relaxation (4 atoms, 2,250 k-points, 4 steps): 9 s on 16 vCPUs (Intel Xeon).", "Our DFT code, r²SCAN single point with band energies (4 atoms, 486 k-points, bands at 214 k-points): 17 s on 4 vCPUs (Intel Xeon).", "Our DFT code, r²SCAN single point with density of states (4 atoms, 1,600 k-points): 25 s on 4 vCPUs (Intel Xeon).", "Our DFT code, r²SCAN+SOC single point with density of states (4 atoms, 1,600 k-points): 14 s on 16 vCPUs (Intel Xeon).", "Together these used 14 vCPU-minutes."]}}